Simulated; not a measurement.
{"material": "amorphous La₂O₃", "defect": "B in place of La", "method": "These results are calculated by density functional theory, in the hybrid HSE06 unless a key names another functional. The film is modelled by 6 periodic cells, with no surface, which were chosen from 9 for a low energy and a wide gap. First the learned potential PET-MAD-S 1.6 quenched them from the melt at about 400 K/ps, with springs to keep hot anions from pairing. r²SCAN then aged each by keeping whichever of over 100 local disturbances lowered it, and r²SCAN+rVV10 relaxed it to zero stress. Plain r²SCAN then relaxed its atoms once more. Each site is a random La atom of a cell. The film only relaxes about the defect, and isn't melted or annealed with it, so an impurity that was there during growth may be bonded otherwise. Our plane-wave PAW DFT code relaxed each charge at fixed volume and spin, first in r²SCAN (500 eV) from distorted starts and from the neighbouring charges' structures, and then in HSE06 (450 eV) from the best of those, at Γ. Spin–orbit coupling and zero-point motion are left out. Charged cells have Kumagai and Oba's correction, and vertical levels that of Gake et al., both in our own code, with the film's dielectric constants from perturbation theory in r²SCAN, at Γ in one to three of its cells.", "known_error": "In our tests, mostly on vacancies, H and main-group guests in oxides and nitrides, a site's thermodynamic level in HSE06 moved by 0.05 eV in VASP at the same structures (root mean square), by 0.2 in a cell four times as large, and by 0.2 with 60% more starts, which moved a mean of six sites by 0.1. Most hardly moved, and a few by 1 eV or more. Those starts moved HSE06's vertical levels by 0.4 eV, and formation energies in both HSE06 and r²SCAN by 0.2, apart from two sites in Si₃N₄. Where we compared them, HSE06's gaps of such cells lay from about 1.5 eV under measured ones (SiO₂ and AlN) to about 1 over (Nb₂O₅), so whether a level near an edge is in a real film's gap isn't settled.", "check_against_measurements": "In HSE06, eleven vertical levels in amorphous oxides were 0.9 eV from measured absorption, photoemission and detrapping energies (root mean square), which misses our bar of 0.6, though an absorption also has the attraction that these leave out. The error in a change was 1.2 eV, against 2.1 for predicting none. HSE06's thermodynamic levels in two silicate glasses failed against redox potentials in melts: under 80% of pairs were in order, and changes were worse than predicting none. A melt compensates each charge and these cells don't, and the errors follow the defect's charge, by about 1 eV for each unit.", "definitions": "A level is the Fermi level at which two relaxed charges are equal in energy, whatever barrier lies between them. A vertical level keeps the atoms of its first charge, and has no attraction between electron and hole. Each method's edges are its own highest filled and lowest empty levels of the same cell with nothing added. They can be tail states, and they and the film's own traps can lie on the miscoordinated atoms that a fast quench leaves. U is the level at which a charge gains an electron less that at which it loses one. It is given only at sites where every carrier is on or beside the defect, and the spin on the B changes in both steps with no bond between anions made or broken, so its mean needn't be the difference of the mean levels. A carrier counts as spread if under about half of it lies in a sphere of 15 atoms' volume. So small a cell can't hold a shallow, hydrogen-like state. A state with no unpaired electron is spin-restricted. Each method has its own state of each charge, which is the lowest that it found, except that one with a spread carrier has to be 0.7 eV lower to count, and one with a carrier trapped elsewhere 0.5 eV. Charges that weren't tried can be lower, as the film itself can trap further carriers. A bond is any contact within 0.45 Å of the covalent radii's sum that no third atom bridges at over 80°. Formation energies have the Fermi level at the method's own valence edge, and exchange atoms with α-rhombohedral B and double hcp La. They leave out what the glass itself gained, where undoing the defect shows a gain. If the B held all the change, its formal valence would be the charge plus 3. An atom's spin or share is that in its Voronoi cell.", "charges_tried": ["+1", "0", "−1"], "site": "4 of 6", "place_angstrom": [1.95, 3.36, 6.98], "bonds_of_the_La_that_was_there_in_r2scan": "O at 2.31, O at 2.31, O at 2.31, O at 2.42, O at 2.55, O at 2.83 Å", "the_host_cells_atoms_by_number_of_bonds_in_r2scan": {"La": {"5": 1, "6": 29, "7": 12}, "O": {"3": 2, "4": 48, "5": 13}}, "structure_before_relaxing_made_from_the_r2scan_host": {"lattice_angstrom": [[11.757, 0.444, 0.135], [0.454, 12.668, -0.64], [0.139, -0.635, 12.331]], "positions_angstrom": {"La1": [8.71, 5.43, 1.19], "La2": [9.55, 11.95, 7.87], "La3": [7.86, 2.36, 2.75], "La4": [11.93, 8.4, 2.04], "La5": [4.25, 1.99, 0.21], "La6": [7.84, 1.66, 11.31], "La7": [10.74, 0.7, 5.07], "La8": [5.92, 7.7, 11.26], "La9": [7.96, 8.59, 8.49], "La10": [1.58, 0.22, 9.69], "La11": [5.89, 8.88, 5.01], "La12": [4.77, 3.44, 4.09], "La13": [8.48, 4.96, 9.33], "La14": [11.64, 6.86, 7.69], "La15": [9.58, 9.23, 5.08], "La16": [0.75, 4.05, 10.49], "La17": [1.77, 1.39, 3.23], "La18": [6.97, 2.6, 7.31], "La19": [8.02, 5.66, 5.15], "La20": [7.64, 12.29, 4.85], "La21": [10.27, 7.35, 11.23], "La22": [2.16, 4.77, 1.53], "La23": [5.25, -0.96, 9.1], "La24": [11.74, 10.65, 10.45], "La25": [5.3, 6.48, 2.18], "La26": [1.14, 10.42, 6.13], "La27": [3.4, 10.69, 11.77], "La28": [4.45, 4.34, 10.56], "La29": [5.99, 12.09, 1.92], "La30": [3.02, 10.23, 2.89], "La31": [3.41, 8.79, 8.27], "La32": [8.03, 10.83, 11.3], "La33": [2.44, 7.03, 4.78], "La34": [10.4, 11.67, 1.53], "La35": [8.1, 8.89, 1.88], "La36": [10.56, 2.59, 7.92], "La37": [-0.41, 4.47, 4.18], "La38": [3.42, 0.09, 6.18], "La39": [2.16, 7.85, -0.99], "La40": [11.33, 1.46, 12.9], "La41": [5.42, 6.02, 7.64], "O42": [1.22, 5.28, 5.9], "O43": [2.26, 9.37, 10.19], "O44": [12.27, 3.6, 2.28], "O45": [11.42, 0.79, 2.72], "O46": [8.13, 8.54, 11.21], "O47": [9.83, 7.42, 1.35], "O48": [8.14, 11.16, 1.25], "O49": [3.04, 2.19, 5.17], "O50": [7.15, 7.37, 3.6], "O51": [9.23, 4.46, 3.45], "O52": [9.61, 6.99, 8.87], "O53": [2.68, 3.68, -0.59], "O54": [0.21, 11.49, 8.22], "O55": [11.57, 2.82, 5.55], "O56": [4.14, 5.89, 12.44], "O57": [7.67, 10.12, 3.98], "O58": [8.8, 4.18, 7.06], "O59": [11.78, 2.26, 10.63], "O60": [3.45, 11.12, 7.32], "O61": [9.78, 4.99, 11.3], "O62": [6.14, 4.03, 8.84], "O63": [3.19, -0.22, 2.12], "O64": [0.87, 6.11, 3.08], "O65": [4.05, 6.95, 9.64], "O66": [11.14, 9.86, 0.01], "O67": [1.39, 9.01, 4.0], "O68": [4.2, 7.62, 6.37], "O69": [7.09, 7.39, 6.56], "O70": [13.69, 14.31, 7.12], "O71": [5.5, 10.52, 0.1], "O72": [5.76, 9.51, 9.17], "O73": [6.49, 4.34, 2.66], "O74": [6.12, 1.35, 4.09], "O75": [7.22, -0.28, 10.12], "O76": [0.99, 5.61, 12.44], "O77": [6.4, 1.03, 0.96], "O78": [5.87, 2.76, 11.55], "O79": [8.88, 1.02, 6.71], "O80": [3.78, -0.25, 10.81], "O81": [12.29, 7.08, 9.96], "O82": [5.61, 0.5, 7.2], "O83": [6.84, 6.63, 9.42], "O84": [1.34, 8.31, 6.98], "O85": [6.98, 7.05, 0.62], "O86": [3.42, 2.74, 2.22], "O87": [8.81, 0.43, 3.86], "O88": [9.71, -0.54, 12.38], "O89": [10.12, 6.95, 5.48], "O90": [10.69, 11.2, 5.74], "O91": [6.01, 4.39, 5.95], "O92": [0.95, -0.69, 11.87], "O93": [3.63, 5.39, 3.43], "O94": [8.66, 2.35, 9.26], "O95": [4.29, 8.31, 3.43], "O96": [7.96, 10.53, 6.83], "O97": [9.0, 3.03, 0.78], "O98": [5.02, 11.23, 4.12], "O99": [2.27, 9.46, 0.83], "O100": [10.22, 9.7, 2.94], "O101": [9.67, 10.15, 9.38], "O102": [11.62, 4.51, 8.41], "O103": [2.73, 4.11, 9.02], "O104": [1.92, 11.98, 4.32], "B105": [1.95, 3.36, 6.98]}}, "gap_in_hse06_ev": 4.81, "gap_in_r2scan_ev": 3.78, "levels": [{"charges": "+1/0", "above_valence_edge_in_hse06_ev": 0.57, "below_conduction_edge_in_hse06_ev": 4.24, "above_valence_edge_in_r2scan_ev": -0.02, "notes_on_hse06": ["Here the spin changes on the atoms beside the B, and hardly on the B itself."]}, {"charges": "0/−1", "above_valence_edge_in_hse06_ev": 4.33, "below_conduction_edge_in_hse06_ev": 0.48, "above_valence_edge_in_r2scan_ev": 3.48, "notes_on_hse06": ["Here a carrier lies mainly on the film's atoms beyond the defect's first neighbours at charge −1, in a trap that the film has anyway or that the defect made."]}], "vertical_levels": [{"from_charge": "+1", "to_charge": "0", "above_valence_edge_in_hse06_ev": 2.34, "below_conduction_edge_in_hse06_ev": 2.47}], "gained_by_the_glass_itself_in_hse06_ev": 0.09, "gained_by_the_glass_itself_in_r2scan_ev": 0.09, "states_in_hse06": [{"charge": "+1", "unpaired_electrons": 1, "carriers": "on or beside the defect", "lowest_of_the_charges_tried_at_fermi_levels": "below 0.57 eV", "formation_energy_in_r2scan_ev": 2.82, "correction_included_in_hse06_ev": -0.16, "bonds_of_the_added_B": "O at 1.35, O at 1.39, O at 1.39 Å", "atoms_with_most_spin": [{"atom": "O103", "spin": 0.5, "from_the_added_atom_angstrom": 1.4, "bonds": "B at 1.39, La at 2.73, La at 2.77 Å"}, {"atom": "O70", "spin": 0.48, "from_the_added_atom_angstrom": 1.4, "bonds": "B at 1.39, La at 2.77, La at 2.86 Å"}], "other_minima": [{"uncorrected_energy_over_this_in_hse06_ev": -0.36, "unpaired_electrons": 1, "carriers": "some trapped elsewhere in the film"}, {"uncorrected_energy_over_this_in_hse06_ev": 0.09, "unpaired_electrons": 1}], "unpaired_electrons_tried_in_either_method": [1], "starts": {"HSE06": 4, "r²SCAN": 13}, "largest_force_ev_per_angstrom": 0.013, "relaxed_positions_of_atoms_that_moved_over_0.15_angstrom": {"La4": [11.91, 8.27, 2.14], "La6": [7.83, 1.8, 11.21], "La7": [10.68, 0.52, 5.01], "La10": [1.56, 0.4, 9.76], "La13": [8.59, 5.05, 9.26], "La15": [9.68, 9.2, 5.2], "La16": [0.4, 4.11, 10.64], "La21": [10.17, 7.48, 11.26], "La36": [10.55, 2.79, 7.65], "La37": [-0.42, 4.31, 4.21], "La38": [3.55, 0.11, 6.06], "O42": [1.41, 4.63, 6.55], "O45": [11.45, 0.61, 2.69], "O46": [8.09, 8.64, 11.07], "O49": [3.06, 1.98, 4.96], "O52": [9.63, 7.16, 8.86], "O54": [0.3, 11.69, 8.2], "O55": [11.33, 2.62, 5.41], "O57": [7.76, 10.01, 4.11], "O59": [11.8, 2.29, 10.86], "O60": [3.36, 11.38, 7.34], "O64": [0.89, 5.99, 3.24], "O70": [13.76, 15.55, 7.25], "O71": [5.48, 10.63, -0.09], "O72": [5.67, 9.56, 8.97], "O89": [10.26, 6.86, 5.54], "O102": [11.04, 4.67, 8.74], "O103": [2.4, 4.18, 8.73], "B105": [1.77, 3.79, 7.55]}}, {"charge": "0", "unpaired_electrons": 0, "lowest_of_the_charges_tried_at_fermi_levels": "above 0.57 eV and below 4.33 eV", "formation_energy_in_r2scan_ev": 2.8, "bonds_of_the_added_B": "O at 1.39, O at 1.39, O at 1.41 Å", "other_minima": [{"uncorrected_energy_over_this_in_hse06_ev": 0.19, "unpaired_electrons": 0}], "unpaired_electrons_tried_in_either_method": [0], "starts": {"HSE06": 3, "r²SCAN": 16}, "largest_force_ev_per_angstrom": 0.011, "relaxed_positions_of_atoms_that_moved_over_0.15_angstrom": {"La2": [9.62, 12.31, 7.86], "La3": [7.59, 2.17, 2.52], "La4": [11.89, 8.21, 2.16], "La6": [7.83, 2.23, 10.93], "La7": [10.64, 0.56, 4.99], "La9": [7.95, 8.86, 8.41], "La10": [1.6, 0.7, 9.89], "La12": [4.69, 3.39, 4.22], "La13": [8.64, 5.26, 9.08], "La14": [11.77, 6.88, 7.79], "La15": [9.67, 9.14, 5.18], "La16": [0.24, 4.14, 10.67], "La18": [7.15, 2.66, 7.26], "La21": [10.16, 7.56, 11.22], "La23": [5.36, -0.76, 9.02], "La24": [11.82, 10.84, 10.37], "La27": [3.46, 10.79, 11.64], "La29": [5.91, 11.9, 1.88], "La30": [2.91, 10.13, 2.88], "La31": [3.58, 8.87, 8.33], "La32": [8.19, 11.11, 11.24], "La34": [10.42, 11.51, 1.52], "La36": [10.84, 2.95, 7.6], "La38": [3.57, 0.08, 6.03], "La40": [11.19, 1.4, 13.05], "La41": [5.17, 5.76, 7.75], "O42": [1.52, 4.67, 6.85], "O45": [11.47, 0.57, 2.71], "O46": [8.1, 8.73, 10.98], "O47": [9.75, 7.48, 1.24], "O48": [8.1, 11.06, 1.15], "O49": [3.03, 1.98, 4.99], "O50": [7.02, 7.33, 3.5], "O51": [9.32, 4.87, 3.38], "O52": [9.71, 7.38, 8.8], "O53": [2.66, 3.59, -0.78], "O54": [0.41, 11.88, 8.17], "O55": [11.42, 2.64, 5.32], "O56": [3.93, 5.65, 12.55], "O58": [8.92, 4.27, 6.85], "O59": [11.7, 2.34, 11.0], "O61": [9.61, 5.03, 11.26], "O62": [6.53, 3.9, 9.12], "O64": [0.99, 5.99, 3.24], "O65": [4.08, 6.93, 9.79], "O66": [11.13, 9.95, -0.19], "O67": [1.42, 8.92, 4.14], "O68": [4.43, 7.57, 6.49], "O69": [7.75, 7.93, 6.2], "O70": [13.72, 15.8, 7.78], "O71": [5.19, 10.25, 0.23], "O72": [5.72, 9.73, 9.23], "O74": [6.0, 1.23, 4.01], "O75": [7.23, 0.13, 10.18], "O76": [0.9, 5.55, 12.55], "O77": [6.28, 0.86, 0.99], "O78": [5.81, 2.92, 11.75], "O79": [8.8, 1.01, 6.5], "O82": [5.61, 0.7, 7.13], "O83": [6.83, 6.81, 9.03], "O84": [1.54, 8.32, 7.08], "O87": [8.76, 0.4, 3.69], "O89": [10.48, 6.87, 5.49], "O92": [1.0, -0.58, 11.79], "O94": [8.99, 2.24, 8.96], "O95": [4.17, 8.21, 3.53], "O96": [7.74, 10.97, 7.02], "O97": [8.86, 3.09, 0.68], "O99": [1.94, 9.17, 1.08], "O101": [9.71, 10.51, 9.36], "O102": [10.97, 4.84, 8.75], "O103": [3.35, 4.23, 8.36], "B105": [2.14, 3.85, 7.79]}}, {"charge": "−1", "unpaired_electrons": 1, "carriers": "some trapped elsewhere in the film", "lowest_of_the_charges_tried_at_fermi_levels": "above 4.33 eV", "formation_energy_in_r2scan_ev": 6.28, "correction_included_in_hse06_ev": 0.27, "bonds_of_the_added_B": "O at 1.39, O at 1.39, O at 1.40 Å", "atoms_with_most_spin": [{"atom": "La38", "spin": 0.25, "from_the_added_atom_angstrom": 4.6, "bonds": "O at 2.23, O at 2.33, O at 2.44, O at 2.45, O at 2.69, La at 4.48 Å"}, {"atom": "La10", "spin": 0.22, "from_the_added_atom_angstrom": 3.7, "bonds": "O at 2.31, O at 2.38, O at 2.44, O at 2.53, O at 2.54, O at 3.08, La at 4.48 Å"}], "other_minima": [{"uncorrected_energy_over_this_in_hse06_ev": 0.06, "unpaired_electrons": 1}, {"uncorrected_energy_over_this_in_hse06_ev": 0.94, "unpaired_electrons": 1, "carriers": "on or beside the defect"}], "unpaired_electrons_tried_in_either_method": [1], "starts": {"HSE06": 3, "r²SCAN": 13}, "largest_force_ev_per_angstrom": 0.032, "relaxed_positions_of_atoms_that_moved_over_0.15_angstrom": {"La1": [8.51, 5.49, 1.18], "La2": [9.65, 12.26, 7.86], "La3": [7.69, 2.24, 2.55], "La4": [11.79, 8.14, 2.28], "La5": [4.41, 2.03, 0.34], "La6": [7.85, 2.2, 10.97], "La7": [10.73, 0.57, 4.99], "La9": [7.91, 8.87, 8.47], "La10": [1.83, 1.01, 10.06], "La11": [5.74, 9.06, 5.17], "La12": [4.71, 3.37, 4.22], "La13": [8.57, 5.29, 9.09], "La14": [11.71, 6.94, 7.81], "La15": [9.49, 9.15, 5.22], "La16": [0.13, 4.2, 10.67], "La17": [1.86, 1.29, 3.11], "La18": [7.18, 2.63, 7.28], "La19": [8.01, 5.81, 5.12], "La21": [10.11, 7.63, 11.24], "La23": [5.36, -0.81, 8.96], "La24": [11.92, 10.92, 10.35], "La27": [3.68, 10.82, 11.44], "La28": [4.41, 4.34, 10.7], "La29": [5.93, 11.92, 1.87], "La30": [2.88, 10.03, 2.89], "La31": [3.6, 8.76, 8.33], "La32": [8.26, 11.16, 11.24], "La33": [2.53, 6.95, 4.92], "La34": [10.46, 11.48, 1.53], "La35": [7.97, 8.89, 1.99], "La36": [10.82, 2.96, 7.65], "La37": [-0.49, 4.3, 4.17], "La38": [3.56, 0.01, 6.05], "La39": [2.02, 7.87, -0.83], "La40": [11.22, 1.39, 13.05], "La41": [5.19, 5.69, 7.76], "O42": [1.58, 4.83, 6.92], "O45": [11.58, 0.5, 2.72], "O46": [8.04, 8.75, 11.02], "O47": [9.67, 7.49, 1.24], "O49": [3.08, 1.87, 4.93], "O51": [9.25, 4.73, 3.35], "O52": [9.65, 7.44, 8.8], "O53": [2.68, 3.49, -0.85], "O54": [0.3, 11.7, 8.12], "O55": [11.43, 2.66, 5.4], "O56": [3.86, 5.61, 12.62], "O58": [8.9, 4.26, 6.85], "O59": [11.66, 2.4, 11.04], "O60": [4.47, 10.43, 6.81], "O61": [9.52, 5.08, 11.24], "O62": [6.51, 3.92, 9.1], "O63": [3.37, 0.01, 1.75], "O64": [0.94, 5.91, 3.3], "O65": [4.05, 6.88, 9.87], "O66": [11.13, 9.97, -0.21], "O67": [1.38, 8.85, 4.18], "O68": [4.35, 7.4, 6.51], "O69": [7.61, 7.93, 6.27], "O70": [13.6, 16.06, 7.96], "O71": [5.07, 10.13, 0.46], "O72": [5.51, 9.83, 9.62], "O75": [7.27, 0.1, 10.14], "O76": [0.83, 5.54, 12.57], "O78": [5.9, 3.03, 11.8], "O79": [8.87, 1.01, 6.51], "O80": [3.91, -0.01, 10.79], "O82": [5.7, 0.66, 7.04], "O83": [6.77, 6.86, 9.07], "O84": [1.51, 8.31, 7.14], "O85": [6.8, 7.12, 0.59], "O87": [8.85, 0.44, 3.68], "O88": [9.88, -0.53, 12.49], "O89": [10.33, 6.88, 5.42], "O92": [1.13, -0.5, 11.75], "O93": [3.63, 5.34, 3.58], "O94": [8.99, 2.27, 8.98], "O95": [4.14, 8.21, 3.62], "O96": [7.85, 10.89, 7.01], "O97": [8.9, 3.11, 0.67], "O98": [4.92, 11.18, 3.88], "O99": [1.79, 9.0, 1.2], "O100": [10.12, 9.59, 3.01], "O101": [9.72, 10.49, 9.42], "O102": [10.87, 4.92, 8.73], "O103": [3.38, 4.23, 8.41], "O104": [1.93, 11.82, 4.45], "B105": [2.12, 3.99, 7.89]}}]}